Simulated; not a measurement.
{"formula": "Ca2Pd4Sn3Ge", "space_group": "P-4m2", "property": "relaxed structure and formation energy", "method": {"name": "r²SCAN", "program": "dft", "known_error": "On alloys and other crystals with few anions or none in our tests, it missed measured formation enthalpies by 0.05 eV per atom and volumes by 1.5% on average. Its competing phases and elements may have used any of our builds. Put on one zero, their energies agreed within 0.13 meV per atom in nine of ten, but about one magnetic run in fifty ended in another state."}, "notes": ["The values with spin–orbit coupling rest on a further run, with no atom moved. All the others leave it out.", "The hull is built from a list of measured and predicted phases of these elements, in the same method. Most of those were relaxed by a learned potential and then loosely by DFT, which in a few left the potential's cell as it was.", "In our tests the cohesive energies of 22 transition metals missed by 0.4 eV per atom on average, and a compound carries its elements' errors in proportion.", "The states at the Fermi level are averaged over about 0.1 eV.", "A label such as Pd1 counts that element's sites, in the structure's order.", "Our list of phases has no other structure of this formula, so none was compared.", "r²SCAN puts grey tin, the reference for Sn, about 0.1 eV per atom too far below white tin, the metal (against the real difference in Mehl et al., arXiv:2010.07168). So a metal's formation energy can be about 0.1 eV too high for each Sn atom, as our fit to measured intermetallics also finds, with a wide scatter. That changes its energy above the hull only where elemental Sn is a competing phase."], "values": {"formation_energy_eV_per_atom": -0.668, "energy_above_hull_meV_per_atom": 45, "cohesive_energy_eV_per_atom": 4.09, "band_gap_eV": 0.0, "states_at_fermi_level_per_eV_per_atom": 0.43, "unenhanced_sommerfeld_coefficient_mJ_per_K2_per_mol_of_atoms": 1.01, "density_g_per_cm3": 7.21, "volume_Å3_per_atom": 21.52, "magnetic_order": "none", "formation_energy_with_spin_orbit_eV_per_atom": -0.664, "band_gap_with_spin_orbit_eV": 0.0, "states_at_fermi_level_with_spin_orbit_per_eV_per_atom": 0.43, "dimensions_of_bonding": 3, "is_polar": false, "nearest_neighbours_Å": {"Pd–Sn": 2.61, "Pd–Ge": 2.62, "Ca–Pd": 3.4}, "neighbours": {"Ca": "8 Pd (4 at 3.40 and 4 at 3.55 Å), 6 Sn (4 at 3.42 and 2 at 3.47 Å) and 2 Ge at 3.47 Å", "Pd1 and Pd2": "4 Sn at 2.64 Å, 4 Pd at 3.15 Å and 4 Ca at 3.55 Å", "Pd3": "3 Sn (1 at 2.61 and 2 at 2.62 Å), 2 Ge at 2.62 Å and 4 Ca at 3.40 Å", "Sn1": "4 Pd at 2.62 Å, 4 Ge at 3.15 Å and 4 Ca at 3.47 Å [distorted cuboctahedron]", "Sn2": "5 Pd (1 at 2.61 and 4 at 2.64 Å) and 4 Ca at 3.42 Å", "Ge": "4 Pd at 2.62 Å, 4 Sn at 3.15 Å and 4 Ca at 3.47 Å [distorted cuboctahedron]"}, "lowest_mixture_of_other_formulas": [{"formula": "PdSn", "space_group": "Pnma", "share_of_atoms": 0.367, "formation_energy_eV_per_atom": -0.503, "structure_is_from": "the Materials Project"}, {"formula": "CaPdSn", "space_group": "Pnma", "share_of_atoms": 0.35, "formation_energy_eV_per_atom": -0.843, "structure_is_from": "the Materials Project"}, {"formula": "Ca5Pd6Ge6", "space_group": "Im-3m", "share_of_atoms": 0.283, "formation_energy_eV_per_atom": -0.825, "structure_is_from": "the Materials Project"}], "energy_above_that_mixture_meV_per_atom": 45}, "structure": {"cell": {"a": 4.456, "c": 10.836}, "sites": [["Ca", "2g", 0, 0.5, 0.2548], ["Pd", "1a", 0, 0, 0], ["Pd", "1b", 0.5, 0.5, 0], ["Pd", "2g", 0, 0.5, 0.6276], ["Sn", "1c", 0.5, 0.5, 0.5], ["Sn", "2g", 0, 0.5, 0.8689], ["Ge", "1d", 0, 0, 0.5]], "relaxed_in": "r²SCAN", "before_relaxation": {"source": "a calculated one from the Alexandria database", "space_group": "P-4m2", "cell": {"a": 4.441, "c": 11.145}, "sites": [["Ca", "2g", 0, 0.5, 0.257], ["Pd", "1a", 0, 0, 0], ["Pd", "1b", 0.5, 0.5, 0], ["Pd", "2g", 0, 0.5, 0.6311], ["Sn", "1c", 0.5, 0.5, 0.5], ["Sn", "2g", 0, 0.5, 0.867], ["Ge", "1d", 0, 0, 0.5]]}}, "notes_on_the_results": {"notes": ["DFT reaches this structure both by itself and after a learned potential has taken the relaxation's first steps. No distortion of lower symmetry was looked for, except any that an order of spins or orbitals brings, so the crystal may be unstable against one.", "The formation energy is relative to fcc Ca, fcc Pd (ferromagnetic in r²SCAN, unlike the real metal; the moments lower that metal by about 10 meV per Pd atom), grey Sn and diamond Ge.", "No lower state came from starting with parallel or opposed spins."]}, "run_times": {"relaxation_and_ground_state": ["The learned potential PET-MAD, first guess at the structure, which DFT may not use (10 atoms): 10 s on 4 vCPUs (AMD EPYC).", "r²SCAN single point, 9 runs: from 12 s (10 atoms, 144 k-points, light settings) to 56 s (20 atoms, 72 k-points, spin-polarised, light settings) on 4 vCPUs (AMD EPYC), summing to 3.6 min.", "r²SCAN single point, 2 runs (20 atoms, 72 k-points, spin-polarised, light settings): 26 to 29 s each on 16 vCPUs (AMD EPYC).", "r²SCAN relaxation, 2 runs (10 atoms): 13 s (384 k-points, 4 steps) and 18 s (192 k-points, 8 steps) on 16 vCPUs (AMD EPYC).", "r²SCAN relaxation (10 atoms, 72 k-points, 4 steps): 17 s on 4 vCPUs (AMD EPYC).", "r²SCAN single point with band energies (10 atoms, 200 k-points, bands at 121 k-points): 18 s on 16 vCPUs (AMD EPYC).", "r²SCAN single point with density of states (10 atoms, 147 k-points, 1,176-point k-mesh for the density of states): 16 s on 16 vCPUs (AMD EPYC).", "r²SCAN+SOC single point with density of states (10 atoms, 147 k-points, 1,176-point k-mesh for the density of states): 48 s on 16 vCPUs (AMD EPYC).", "Together these used 61 vCPU-minutes."]}}